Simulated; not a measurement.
{"series": "dissociative adsorption, as the site changes (reaction: SiH₃CH₃(g) → SiH₂CH₃* + H*; crystal: Si; face: (001)-2×1; cover of the other sites: none; site's atoms: Ge and Ge)", "what_changes": "the site", "about": "These values are gathered from the members' own records, and the series may have further members that aren't given here. A pair of members is compared in the methods that have both. The methods disagree on it if two put it in opposite orders, each by more than any stated margin, and it's otherwise too close to tell if one is within that margin. Signs are counted likewise. A percentage is null where the mean size is within the margin. Agreement between methods doesn't show that they're right.", "quantities": [{"quantity": "the barrier from the lowest earlier minimum on the surface to the saddle, in eV", "methods_and_checks": ["Plane-wave PAW DFT on slabs in the DFT code, with no zero-point terms. A learned potential proposed the structures, r²SCAN+rVV10 converged them, and any other method is a single point on those. This sort of step missed our check against measurements. Against 3 measured activation energies of hydrides' and HCl's sticking on Si(001) and Ge(001), with zero-point terms added and the lowest of our mechanisms for each, r²SCAN+rVV10 was off by 0.33 eV on average (98% of their mean size), and too low in each. On the same structures the error was 0.26 eV (77%) in HSE06-D3(BJ), 0.21 eV (62%) in rev-vdW-DF2, 0.19 eV (57%) in RPBE. An apparent activation energy of sticking is only a rough measure of the saddle's energy from the gas. RPBE has no dispersion term, so can put a state that dispersion binds, as it does a large adsorbed molecule, far too high. The methods' agreement is therefore also counted without it."], "members": [{"member": "at neighbouring atoms of two dimers in one row (bare Ge and bare Ge)", "note": "Its own record lists a doubt.", "r²SCAN+rVV10": 0.58, "HSE06-D3(BJ)": 0.67, "rev-vdW-DF2": 0.61, "RPBE": 0.67}, {"member": "at the two atoms of one dimer (bare Ge and bare Ge)", "r²SCAN+rVV10": 0.6, "HSE06-D3(BJ)": 0.69, "rev-vdW-DF2": 0.71, "RPBE": 0.69}], "agreement": {"margin": 0.03, "all methods but RPBE": {"on_each_member's_sign": {"agree": 2, "disagree": 0}, "on_each_pair's_order": {"agree": 0, "disagree": 0, "too_close_to_tell": 1}}, "all methods": {"on_each_member's_sign": {"agree": 2, "disagree": 0}, "on_each_pair's_order": {"agree": 0, "disagree": 0, "too_close_to_tell": 1}}, "HSE06-D3(BJ) against r²SCAN+rVV10": {"on_each_member's_sign": {"agree": 2, "disagree": 0}, "on_each_pair's_order": {"agree": 0, "disagree": 0, "too_close_to_tell": 1}, "mean_difference": 0.09, "mean_absolute_difference_as_percent_of_the_mean_size": 15.3, "mean_absolute_difference_in_changes_between_members_as_percent_of_their_mean_size": null}, "rev-vdW-DF2 against r²SCAN+rVV10": {"on_each_member's_sign": {"agree": 2, "disagree": 0}, "on_each_pair's_order": {"agree": 0, "disagree": 0, "too_close_to_tell": 1}, "mean_difference": 0.07, "mean_absolute_difference_as_percent_of_the_mean_size": 11.9, "mean_absolute_difference_in_changes_between_members_as_percent_of_their_mean_size": null}, "RPBE against r²SCAN+rVV10": {"on_each_member's_sign": {"agree": 2, "disagree": 0}, "on_each_pair's_order": {"agree": 0, "disagree": 0, "too_close_to_tell": 1}, "mean_difference": 0.09, "mean_absolute_difference_as_percent_of_the_mean_size": 15.3, "mean_absolute_difference_in_changes_between_members_as_percent_of_their_mean_size": null}}}, {"quantity": "the largest rise on the whole way from the reactants to the products, any desorption included, in eV", "methods_and_checks": ["Plane-wave PAW DFT on slabs in the DFT code, with no zero-point terms. A learned potential proposed the structures, r²SCAN+rVV10 converged them, and any other method is a single point on those. This sort of step missed our check against measurements. Against 3 measured activation energies of hydrides' and HCl's sticking on Si(001) and Ge(001), with zero-point terms added and the lowest of our mechanisms for each, r²SCAN+rVV10 was off by 0.33 eV on average (98% of their mean size), and too low in each. On the same structures the error was 0.26 eV (77%) in HSE06-D3(BJ), 0.21 eV (62%) in rev-vdW-DF2, 0.19 eV (57%) in RPBE. An apparent activation energy of sticking is only a rough measure of the saddle's energy from the gas. RPBE has no dispersion term, so can put a state that dispersion binds, as it does a large adsorbed molecule, far too high. The methods' agreement is therefore also counted without it."], "members": [{"member": "at neighbouring atoms of two dimers in one row (bare Ge and bare Ge)", "note": "Its own record lists a doubt.", "r²SCAN+rVV10": 0.58, "HSE06-D3(BJ)": 0.67, "rev-vdW-DF2": 0.61, "RPBE": 0.73}, {"member": "at the two atoms of one dimer (bare Ge and bare Ge)", "r²SCAN+rVV10": 0.6, "HSE06-D3(BJ)": 0.69, "rev-vdW-DF2": 0.71, "RPBE": 0.69}], "agreement": {"margin": 0.03, "all methods but RPBE": {"on_each_member's_sign": {"agree": 2, "disagree": 0}, "on_each_pair's_order": {"agree": 0, "disagree": 0, "too_close_to_tell": 1}}, "all methods": {"on_each_member's_sign": {"agree": 2, "disagree": 0}, "on_each_pair's_order": {"agree": 0, "disagree": 1}}, "HSE06-D3(BJ) against r²SCAN+rVV10": {"on_each_member's_sign": {"agree": 2, "disagree": 0}, "on_each_pair's_order": {"agree": 0, "disagree": 0, "too_close_to_tell": 1}, "mean_difference": 0.09, "mean_absolute_difference_as_percent_of_the_mean_size": 15.3, "mean_absolute_difference_in_changes_between_members_as_percent_of_their_mean_size": null}, "rev-vdW-DF2 against r²SCAN+rVV10": {"on_each_member's_sign": {"agree": 2, "disagree": 0}, "on_each_pair's_order": {"agree": 0, "disagree": 0, "too_close_to_tell": 1}, "mean_difference": 0.07, "mean_absolute_difference_as_percent_of_the_mean_size": 11.9, "mean_absolute_difference_in_changes_between_members_as_percent_of_their_mean_size": null}, "RPBE against r²SCAN+rVV10": {"on_each_member's_sign": {"agree": 2, "disagree": 0}, "on_each_pair's_order": {"agree": 0, "disagree": 0, "too_close_to_tell": 1}, "mean_difference": 0.12, "mean_absolute_difference_as_percent_of_the_mean_size": 20.3, "mean_absolute_difference_in_changes_between_members_as_percent_of_their_mean_size": null}}}, {"quantity": "the saddle's energy from the gas, in eV", "methods_and_checks": ["Plane-wave PAW DFT on slabs in the DFT code, with no zero-point terms. A learned potential proposed the structures, r²SCAN+rVV10 converged them, and any other method is a single point on those. This sort of step missed our check against measurements. Against 3 measured activation energies of hydrides' and HCl's sticking on Si(001) and Ge(001), with zero-point terms added and the lowest of our mechanisms for each, r²SCAN+rVV10 was off by 0.33 eV on average (98% of their mean size), and too low in each. On the same structures the error was 0.26 eV (77%) in HSE06-D3(BJ), 0.21 eV (62%) in rev-vdW-DF2, 0.19 eV (57%) in RPBE. An apparent activation energy of sticking is only a rough measure of the saddle's energy from the gas. RPBE has no dispersion term, so can put a state that dispersion binds, as it does a large adsorbed molecule, far too high. The methods' agreement is therefore also counted without it."], "members": [{"member": "at neighbouring atoms of two dimers in one row (bare Ge and bare Ge)", "note": "Its own record lists a doubt.", "r²SCAN+rVV10": 0.08, "HSE06-D3(BJ)": 0.06, "rev-vdW-DF2": 0.17, "RPBE": 0.73}, {"member": "at the two atoms of one dimer (bare Ge and bare Ge)", "r²SCAN+rVV10": 0.03, "HSE06-D3(BJ)": 0.0, "rev-vdW-DF2": 0.2, "RPBE": 0.68}], "agreement": {"margin": 0.03, "all methods but RPBE": {"on_each_member's_sign": {"agree": 1, "disagree": 0, "too_close_to_tell": 1}, "on_each_pair's_order": {"agree": 0, "disagree": 0, "too_close_to_tell": 1}}, "all methods": {"on_each_member's_sign": {"agree": 1, "disagree": 0, "too_close_to_tell": 1}, "on_each_pair's_order": {"agree": 0, "disagree": 0, "too_close_to_tell": 1}}, "HSE06-D3(BJ) against r²SCAN+rVV10": {"on_each_member's_sign": {"agree": 1, "disagree": 0, "too_close_to_tell": 1}, "on_each_pair's_order": {"agree": 1, "disagree": 0}, "mean_difference": -0.025, "mean_absolute_difference_as_percent_of_the_mean_size": 45.5, "mean_absolute_difference_in_changes_between_members_as_percent_of_their_mean_size": 20.0}, "rev-vdW-DF2 against r²SCAN+rVV10": {"on_each_member's_sign": {"agree": 1, "disagree": 0, "too_close_to_tell": 1}, "on_each_pair's_order": {"agree": 0, "disagree": 0, "too_close_to_tell": 1}, "mean_difference": 0.13, "mean_absolute_difference_as_percent_of_the_mean_size": 236.4, "mean_absolute_difference_in_changes_between_members_as_percent_of_their_mean_size": 160.0}, "RPBE against r²SCAN+rVV10": {"on_each_member's_sign": {"agree": 1, "disagree": 0, "too_close_to_tell": 1}, "on_each_pair's_order": {"agree": 1, "disagree": 0}, "mean_difference": 0.65, "mean_absolute_difference_as_percent_of_the_mean_size": 1181.8, "mean_absolute_difference_in_changes_between_members_as_percent_of_their_mean_size": 0.0}}}, {"quantity": "the adsorption energy, in eV", "methods_and_checks": ["Plane-wave PAW DFT on slabs in the DFT code, with no zero-point terms. A learned potential proposed the structures, r²SCAN+rVV10 converged them, and any other method is a single point on those. This sort of step missed our check against measurements. Against 3 measured activation energies of hydrides' and HCl's sticking on Si(001) and Ge(001), with zero-point terms added and the lowest of our mechanisms for each, r²SCAN+rVV10 was off by 0.33 eV on average (98% of their mean size), and too low in each. On the same structures the error was 0.26 eV (77%) in HSE06-D3(BJ), 0.21 eV (62%) in rev-vdW-DF2, 0.19 eV (57%) in RPBE. An apparent activation energy of sticking is only a rough measure of the saddle's energy from the gas. RPBE has no dispersion term, so can put a state that dispersion binds, as it does a large adsorbed molecule, far too high. The methods' agreement is therefore also counted without it."], "members": [{"member": "at neighbouring atoms of two dimers in one row (bare Ge and bare Ge)", "note": "Its own record lists a doubt.", "r²SCAN+rVV10": -0.49, "HSE06-D3(BJ)": -0.61, "rev-vdW-DF2": -0.44, "RPBE": 0.06}, {"member": "at the two atoms of one dimer (bare Ge and bare Ge)", "r²SCAN+rVV10": -0.57, "HSE06-D3(BJ)": -0.69, "rev-vdW-DF2": -0.51, "RPBE": 0.1}], "agreement": {"margin": 0.03, "all methods but RPBE": {"on_each_member's_sign": {"agree": 2, "disagree": 0}, "on_each_pair's_order": {"agree": 1, "disagree": 0}}, "all methods": {"on_each_member's_sign": {"agree": 0, "disagree": 2}, "on_each_pair's_order": {"agree": 0, "disagree": 1}}, "HSE06-D3(BJ) against r²SCAN+rVV10": {"on_each_member's_sign": {"agree": 2, "disagree": 0}, "on_each_pair's_order": {"agree": 1, "disagree": 0}, "mean_difference": -0.12, "mean_absolute_difference_as_percent_of_the_mean_size": 22.6, "mean_absolute_difference_in_changes_between_members_as_percent_of_their_mean_size": 0.0}, "rev-vdW-DF2 against r²SCAN+rVV10": {"on_each_member's_sign": {"agree": 2, "disagree": 0}, "on_each_pair's_order": {"agree": 1, "disagree": 0}, "mean_difference": 0.055, "mean_absolute_difference_as_percent_of_the_mean_size": 10.4, "mean_absolute_difference_in_changes_between_members_as_percent_of_their_mean_size": 12.5}, "RPBE against r²SCAN+rVV10": {"on_each_member's_sign": {"agree": 0, "disagree": 2}, "on_each_pair's_order": {"agree": 0, "disagree": 1}, "mean_difference": 0.61, "mean_absolute_difference_as_percent_of_the_mean_size": 115.1, "mean_absolute_difference_in_changes_between_members_as_percent_of_their_mean_size": 150.0}}}, {"quantity": "the reaction energy, in eV", "methods_and_checks": ["Plane-wave PAW DFT on slabs in the DFT code, with no zero-point terms. A learned potential proposed the structures, r²SCAN+rVV10 converged them, and any other method is a single point on those. This sort of step missed our check against measurements. Against 3 measured activation energies of hydrides' and HCl's sticking on Si(001) and Ge(001), with zero-point terms added and the lowest of our mechanisms for each, r²SCAN+rVV10 was off by 0.33 eV on average (98% of their mean size), and too low in each. On the same structures the error was 0.26 eV (77%) in HSE06-D3(BJ), 0.21 eV (62%) in rev-vdW-DF2, 0.19 eV (57%) in RPBE. An apparent activation energy of sticking is only a rough measure of the saddle's energy from the gas. RPBE has no dispersion term, so can put a state that dispersion binds, as it does a large adsorbed molecule, far too high. The methods' agreement is therefore also counted without it."], "members": [{"member": "at neighbouring atoms of two dimers in one row (bare Ge and bare Ge)", "note": "Its own record lists a doubt.", "r²SCAN+rVV10": -1.65, "HSE06-D3(BJ)": -1.69, "rev-vdW-DF2": -1.15, "RPBE": -0.6}, {"member": "at the two atoms of one dimer (bare Ge and bare Ge)", "r²SCAN+rVV10": -1.72, "HSE06-D3(BJ)": -1.81, "rev-vdW-DF2": -1.41, "RPBE": -0.92}], "agreement": {"margin": 0.03, "all methods but RPBE": {"on_each_member's_sign": {"agree": 2, "disagree": 0}, "on_each_pair's_order": {"agree": 1, "disagree": 0}}, "all methods": {"on_each_member's_sign": {"agree": 2, "disagree": 0}, "on_each_pair's_order": {"agree": 1, "disagree": 0}}, "HSE06-D3(BJ) against r²SCAN+rVV10": {"on_each_member's_sign": {"agree": 2, "disagree": 0}, "on_each_pair's_order": {"agree": 1, "disagree": 0}, "mean_difference": -0.065, "mean_absolute_difference_as_percent_of_the_mean_size": 3.9, "mean_absolute_difference_in_changes_between_members_as_percent_of_their_mean_size": 71.4}, "rev-vdW-DF2 against r²SCAN+rVV10": {"on_each_member's_sign": {"agree": 2, "disagree": 0}, "on_each_pair's_order": {"agree": 1, "disagree": 0}, "mean_difference": 0.405, "mean_absolute_difference_as_percent_of_the_mean_size": 24.0, "mean_absolute_difference_in_changes_between_members_as_percent_of_their_mean_size": 271.4}, "RPBE against r²SCAN+rVV10": {"on_each_member's_sign": {"agree": 2, "disagree": 0}, "on_each_pair's_order": {"agree": 1, "disagree": 0}, "mean_difference": 0.925, "mean_absolute_difference_as_percent_of_the_mean_size": 54.9, "mean_absolute_difference_in_changes_between_members_as_percent_of_their_mean_size": 357.1}}}]}